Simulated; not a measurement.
{"formula": "Sr2Pd7", "space_group": "R-3m", "property": "Bader charges", "method": {"name": "r²SCAN, with Bader's analysis of the density", "program": "our DFT code", "known_error": "In our tests on over 100 crystals, our DFT code's and VASP's mean charges of an element differed by 0.01 e in the median, and by about 0.3 e at most, in perchlorates, where our DFT code's match a calculation with all the electrons."}, "notes": ["Sites are numbered by element in the order of the structure's list, and are given only where an element's atoms differ by 0.05 e or more.", "A Bader charge is not an oxidation state: in a salt it's usually smaller, and in an alloy it also counts how the atoms share the space.", "Our own script averages the atoms' charges, and gives any maximum of the density on a bond between two like atoms of a non-metal or metalloid to those atoms.", "Electrons between the atoms, as in an electride, count as an atom's unless the density has a maximum there."], "caution": "The crystal's structure or ground state is in some doubt; see the notes after the results.", "values": {"mean_charges_e": {"Sr": 1.39, "Pd": -0.4}, "charges_of_unlike_sites_e": {"Sr1": 1.34, "Sr2": 1.43, "Pd1": -0.6, "Pd2": -0.3, "Pd3": -0.31, "Pd4": -0.32, "Pd5": -0.46}, "mean_basin_volumes_Å3": {"Sr": 17.8, "Pd": 19.5}}, "structure": {"cell": {"a": 5.458, "c": 39.958}, "sites": [["Sr", "6c", 0, 0, 0.3523], ["Sr", "6c", 0, 0, 0.4493], ["Pd", "3a", 0, 0, 0], ["Pd", "6c", 0, 0, 0.1118], ["Pd", "6c", 0, 0, 0.222], ["Pd", "9d", 0.5, 0, 0.5], ["Pd", "18h", 0.1659, 0.8341, 0.7229]], "relaxed_in": "r²SCAN", "starting_structure": "a calculated one from the Alexandria database"}, "ground_state": {"method": "r²SCAN", "program": "our DFT code", "energy_above_hull_meV_per_atom": 0, "magnetic_order": "ferromagnetic", "kind_of_order_is_decided_in_this_method": false}, "notes_on_the_results": {"notes": ["The remaining notes are on the crystal's structure and ground state.", "The magnetic order is undecided, since the lowest states are too close to rank with confidence. DFT often gives a metal weak moments that the real one lacks, so this one's may not be real."]}, "run_times": {"this_property": ["Our DFT code, r²SCAN single point with Bader charges (18 atoms, 338 k-points, spin-polarised): 43 s on 16 vCPUs (AMD EPYC)."]}}